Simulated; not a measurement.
{"material": "amorphous Y₂O₃ on monolayer MoTe₂", "family": "amorphous insulators on monolayer channels", "design": {"channel": "MoTe2", "host": "Y", "guest": null, "share": 0.2, "nitrogen": 0}, "what": "one periodic stack of amorphous Y₂O₃ and monolayer MoTe₂, with two interfaces", "formula": "Mo12Y54H8O85Te24", "method": "A stack is periodic, with one perfect trigonal prismatic sheet of 12 formula units between the two faces of a film of the insulator. The film was melted and quenched alone by the learned potential PET-MAD, with every mass set to 25 u, and four hydrogens on each face, which extra anions balance (two H₂O in an oxide). Restraints kept it within 21 Å, the anions apart, and each hydrogen on an anion near its face. That potential, with D3's dispersion, laid the sheet on the film and set the stack's height. Then r²SCAN+rVV10 relaxed its atoms for up to about eight steps at Γ, and r²SCAN at one other k-point lined up the sheet and the film's middle by the potentials at their atoms. The insulator's edges are medians over 6 cells of the glass alone, which PET-MAD quenched and r²SCAN relaxed. They are from PBE0 with 1/ε∞ of exact exchange, in one snapshot of PET-MAD's zero-point and 300 K vibrations. The sheet is cut from the 2H crystal, as r²SCAN+rVV10 relaxes that. Its edges are the free sheet's in HSE06, each moved as spin–orbit coupling moves r²SCAN's. The code is our DFT code, but for the crystal, the spin–orbit shifts and the glass's ε∞, which are VASP's.", "check_against_measurements": {"summary": "This method failed its check, against 20 barriers for holes by photoemission on MoS₂ and WS₂ of one or more layers. A change of insulator was 1.31 eV off (root mean square), where 0.5 was allowed and predicting no change gives 1.28. The values were 1.0 eV off, and the worst, one each of TiO₂ and ZnO, 2.5 eV. Three changes of channel on silica were 0.95 eV off, against 0.57. Six conduction edges by internal photoemission were from 0.4 eV too low to 1.4 eV too high. These figures are from before hydrogen was tethered to the anions in the melt. The channel's gap, which the barrier for electrons subtracts, is unchecked, as are the density, the permittivity and the bonds.", "properties": {}}, "caveats": ["The barriers rest on the dipoles of the film's faces, which the potential and the assumed amount of hydrogen set, and the standard errors leave that out. The potential feels no long-range field, and nothing keeps a film unpolarised. So a stack's barriers are for the film's middle, between faces whose own can differ by 2 eV. An insulator that is grown on a sheet may meet it quite differently, and its screening of the sheet's gap isn't included.", "A stack has a gap if r²SCAN gives it over 0.3 eV at its one k-point. The others are averaged in, and the mean is unsound if they are the majority.", "By our own rule, a cell is partly crystallised if its cations' strongest Bragg peak is over half a perfect crystal's. Glassy ones have 0.15 to 0.4 of it, and some lie between.", "The hybrid's gaps of these glasses can miss those of real films by about 2 eV either way. Silica's is 9.9 eV against a measured 8.9 (Afanas'ev and Stesmans, 2000).", "The quick quench leaves defects in some films, such as molecules of water, or silicon with under four anions."], "this_stack": {"electron_barrier_ev": 2.959, "hole_barrier_ev": 1.131, "r2scan_gap_at_one_k_point_ev": 1.273}, "mean_of_all_stacks": {"electron_barrier_ev": 2.704, "hole_barrier_ev": 1.387, "percent_with_a_gap": 100.0}, "partly_crystallised": false, "strongest_bragg_peak_of_the_cations": 0.468, "closest_pair_across_without_hydrogen": {"atoms": "Te–O", "angstrom": 3.15}, "hydrogens_on_no_anion": 0, "oxygens_with_two_or_more_hydrogens": 0, "quench_ps": 14.4, "structure_from_learned_potential": {"lattice_angstrom": [[12.271, 0.0, 0.0], [-6.135, 10.627, 0.0], [0.0, 0.0, 25.234]], "sites_fractional": [["Mo", 0.1993, 0.7042, 0.0781], ["Te", 0.8622, 0.367, 0.0043], ["Te", 0.8629, 0.3678, 0.1491], ["Mo", 0.3641, 0.0345, 0.0758], ["Te", 0.0304, 0.6989, 0.0062], ["Te", 0.0288, 0.7001, 0.1466], ["Mo", 0.1944, 0.1991, 0.0735], ["Te", 0.8626, 0.8665, 0.0045], ["Te", 0.8643, 0.8681, 0.1475], ["Mo", 0.3644, 0.5367, 0.0762], ["Te", 0.0278, 0.2019, 0.0042], ["Te", 0.0312, 0.2008, 0.1465], ["Mo", 0.531, 0.8699, 0.0779], ["Te", 0.1953, 0.536, 0.008], ["Te", 0.1968, 0.5343, 0.1481], ["Mo", 0.5313, 0.3673, 0.0746], ["Te", 0.1967, 0.0319, 0.0035], ["Te", 0.1973, 0.0367, 0.1453], ["Mo", 0.6972, 0.7008, 0.0762], ["Te", 0.3632, 0.3685, 0.0038], ["Te", 0.3608, 0.365, 0.1432], ["Mo", 0.8637, 0.0341, 0.076], ["Te", 0.5304, 0.7031, 0.0056], ["Te", 0.5316, 0.7031, 0.1465], ["Mo", 0.6985, 0.2024, 0.0768], ["Te", 0.3656, 0.8674, 0.0064], ["Te", 0.3642, 0.8706, 0.1492], ["Mo", 0.861, 0.5313, 0.0766], ["Te", 0.5311, 0.1996, 0.0044], ["Te", 0.5298, 0.2008, 0.147], ["Mo", 0.03, 0.8683, 0.0756], ["Te", 0.6977, 0.5348, 0.0044], ["Te", 0.6945, 0.5328, 0.1475], ["Mo", 0.027, 0.3672, 0.0767], ["Te", 0.6954, 0.0334, 0.0057], ["Te", 0.6997, 0.0363, 0.1485], ["Y", 0.6015, 0.4463, 0.4074], ["Y", 0.4107, 0.0565, 0.5859], ["O", 0.0264, 0.7826, 0.505], ["O", 0.4827, 0.2924, 0.7163], ["O", 0.2987, 0.5696, 0.5112], ["O", 0.5009, 0.9691, 0.4618], ["O", 0.4542, 0.3808, 0.3438], ["Y", 0.6212, 0.9531, 0.7484], ["O", 0.2475, 0.711, 0.5795], ["O", 0.5003, 0.7431, 0.3755], ["Y", 0.07, 0.3464, 0.3436], ["O", 0.3788, 0.5101, 0.7681], ["O", 0.8784, 0.9529, 0.3286], ["O", 0.4932, 0.5456, 0.4414], ["O", 0.9039, 0.4872, 0.4873], ["Y", 0.7897, 0.0857, 0.3304], ["O", 0.7896, 0.2322, 0.5], ["O", 0.385, 0.429, 0.6626], ["O", 0.0775, 0.4564, 0.4313], ["Y", 0.3702, 0.0681, 0.7159], ["Y", 0.6611, 0.8321, 0.5932], ["O", 0.4269, 0.9221, 0.7361], ["O", 0.2703, 0.9214, 0.6465], ["Y", 0.957, 0.1801, 0.7378], ["Y", 0.5622, 0.5637, 0.5276], ["O", 0.7913, 0.2757, 0.3327], ["O", 0.6015, 0.7556, 0.7587], ["O", 0.8193, 0.53, 0.6881], ["O", 0.8096, 0.5045, 0.3833], ["O", 0.2386, 0.244, 0.2695], ["O", 0.5896, 0.0268, 0.3132], ["O", 0.0531, 0.0981, 0.5724], ["Y", 0.7496, 0.9645, 0.8653], ["O", 0.0331, 0.5016, 0.3192], ["Y", 0.8826, 0.3593, 0.8456], ["Y", 0.0466, 0.2358, 0.867], ["O", 0.339, 0.5605, 0.8927], ["O", 0.8434, 0.1646, 0.8736], ["Y", 0.6835, 0.1034, 0.6321], ["Y", 0.288, 0.4918, 0.595], ["O", 0.8066, 0.9924, 0.785], ["Y", 0.2692, 0.4374, 0.4455], ["O", 0.1319, 0.3309, 0.7012], ["O", 0.9951, 0.8526, 0.61], ["O", 0.7597, 0.7425, 0.5523], ["O", 0.3862, 0.3957, 0.555], ["O", 0.9646, 0.0129, 0.7066], ["O", 0.498, 0.9339, 0.5814], ["O", 0.2669, 0.5125, 0.3617], ["Y", 0.2443, 0.9434, 0.3139], ["Y", 0.1897, 0.5121, 0.7459], ["O", 0.9645, 0.6034, 0.5881], ["Y", 0.9323, 0.6003, 0.7641], ["O", 0.1218, 0.0186, 0.3482], ["O", 0.4612, 0.5217, 0.2562], ["O", 0.3843, 0.2588, 0.4513], ["Y", 0.1029, 0.0386, 0.6439], ["O", 0.0445, 0.7496, 0.3841], ["Y", 0.0446, 0.0648, 0.2776], ["Y", 0.85, 0.3385, 0.4222], ["O", 0.867, 0.8223, 0.4324], ["Y", 0.2431, 0.1933, 0.5217], ["Y", 0.1733, 0.8921, 0.4452], ["Y", 0.1287, 0.7987, 0.5789], ["O", 0.2983, 0.8085, 0.3334], ["Y", 0.4823, 0.9027, 0.3769], ["O", 0.5344, 0.1463, 0.6577], ["O", 0.3869, 0.1408, 0.2944], ["O", 0.9708, 0.0108, 0.8723], ["O", 0.5419, 0.2256, 0.5418], ["O", 0.0031, 0.5636, 0.839], ["Y", 0.5011, 0.6258, 0.6905], ["O", 0.7131, 0.7296, 0.6653], ["Y", 0.8452, 0.4682, 0.3027], ["Y", 0.9905, 0.0677, 0.4123], ["O", 0.6911, 0.5112, 0.485], ["O", 0.7796, 0.3932, 0.7825], ["Y", 0.3772, 0.8122, 0.6525], ["Y", 0.6988, 0.026, 0.4874], ["O", 0.6779, 0.6455, 0.3639], ["Y", 0.1004, 0.0024, 0.7867], ["O", 0.3189, 0.6216, 0.6784], ["Y", 0.9741, 0.477, 0.6413], ["Y", 0.4662, 0.334, 0.6221], ["Y", 0.6602, 0.7744, 0.4242], ["O", 0.2874, 0.6714, 0.8109], ["O", 0.1638, 0.2564, 0.3894], ["O", 0.9165, 0.2027, 0.3952], ["O", 0.0692, 0.4163, 0.5811], ["O", 0.7858, 0.3172, 0.6233], ["O", 0.1345, 0.196, 0.7987], ["Y", 0.738, 0.3806, 0.5427], ["Y", 0.6853, 0.3315, 0.7072], ["O", 0.7613, 0.1487, 0.7129], ["Y", 0.4705, 0.1351, 0.4625], ["Y", 0.8851, 0.777, 0.3446], ["O", 0.5948, 0.8097, 0.5045], ["Y", 0.4594, 0.335, 0.261], ["O", 0.6498, 0.4784, 0.5923], ["O", 0.0752, 0.8945, 0.2585], ["O", 0.6427, 0.3572, 0.2732], ["Y", 0.4714, 0.6696, 0.826], ["O", 0.0144, 0.3369, 0.7964], ["O", 0.0642, 0.5735, 0.7155], ["Y", 0.5851, 0.1959, 0.3255], ["O", 0.9469, 0.7937, 0.7703], ["O", 0.2709, 0.9897, 0.7968], ["Y", 0.9691, 0.2095, 0.5428], ["O", 0.7786, 0.0428, 0.5782], ["O", 0.6542, 0.75, 0.8771], ["O", 0.2985, 0.1528, 0.6039], ["O", 0.591, 0.8865, 0.6674], ["Y", 0.1667, 0.5932, 0.8831], ["O", 0.2381, 0.8027, 0.8938], ["O", 0.5472, 0.8985, 0.8343], ["Y", 0.1026, 0.551, 0.5101], ["O", 0.1151, 0.0344, 0.4668], ["Y", 0.4616, 0.5717, 0.341], ["Y", 0.9435, 0.9098, 0.5228], ["O", 0.1465, 0.2937, 0.5017], ["O", 0.4883, 0.6503, 0.5975], ["O", 0.2167, 0.106, 0.7168], ["O", 0.6166, 0.2629, 0.4096], ["Y", 0.3962, 0.7873, 0.5133], ["O", 0.3426, 0.0291, 0.3933], ["O", 0.8633, 0.6519, 0.2743], ["O", 0.2886, 0.9735, 0.5191], ["Y", 0.8165, 0.6547, 0.6202], ["Y", 0.8834, 0.6388, 0.4528], ["O", 0.9772, 0.1945, 0.2847], ["Y", 0.2986, 0.3144, 0.7355], ["O", 0.6969, 0.9679, 0.4039], ["O", 0.0509, 0.3987, 0.9026], ["Y", 0.1654, 0.6375, 0.3749], ["O", 0.8881, 0.0413, 0.4864], ["Y", 0.3538, 0.8746, 0.8186], ["Y", 0.2973, 0.1963, 0.3728], ["O", 0.225, 0.7312, 0.4587], ["Y", 0.8089, 0.8351, 0.7366], ["H", 0.2201, 0.3095, 0.2609], ["H", 0.0685, 0.8584, 0.224], ["H", 0.4757, 0.5795, 0.2277], ["H", 0.9328, 0.7045, 0.2516], ["H", 0.1932, 0.8415, 0.9079], ["H", 0.6812, 0.7011, 0.897], ["H", 0.9818, 0.9708, 0.9031], ["H", 0.3505, 0.515, 0.921]]}, "structure_after_r2scan": {"lattice_angstrom": [[12.271, 0.0, 0.0], [-6.135, 10.627, 0.0], [0.0, 0.0, 25.234]], "sites_fractional": [["Mo", 0.2085, 0.7258, 0.0766], ["Te", 0.872, 0.3888, 0.0034], ["Te", 0.8724, 0.3893, 0.1476], ["Mo", 0.3727, 0.0562, 0.0742], ["Te", 0.0397, 0.722, 0.0051], ["Te", 0.0383, 0.7216, 0.146], ["Mo", 0.2043, 0.2206, 0.0729], ["Te", 0.8709, 0.8885, 0.005], ["Te", 0.8723, 0.8893, 0.1468], ["Mo", 0.3731, 0.5587, 0.0747], ["Te", 0.0367, 0.2226, 0.0036], ["Te", 0.0409, 0.2229, 0.1459], ["Mo", 0.5408, 0.8918, 0.0774], ["Te", 0.2043, 0.5585, 0.0063], ["Te", 0.2063, 0.5561, 0.1474], ["Mo", 0.5429, 0.3909, 0.073], ["Te", 0.2053, 0.0537, 0.0021], ["Te", 0.2079, 0.059, 0.1449], ["Mo", 0.7051, 0.7209, 0.0756], ["Te", 0.3734, 0.3906, 0.0031], ["Te", 0.3727, 0.3881, 0.1419], ["Mo", 0.8719, 0.0562, 0.0756], ["Te", 0.5399, 0.726, 0.0047], ["Te", 0.5392, 0.7229, 0.1468], ["Mo", 0.7075, 0.2227, 0.0755], ["Te", 0.3763, 0.8899, 0.0048], ["Te", 0.3732, 0.8932, 0.1482], ["Mo", 0.8702, 0.554, 0.0754], ["Te", 0.5415, 0.2219, 0.003], ["Te", 0.5387, 0.223, 0.1453], ["Mo", 0.0398, 0.8903, 0.0751], ["Te", 0.7082, 0.5583, 0.0026], ["Te", 0.7045, 0.5542, 0.1471], ["Mo", 0.0378, 0.3895, 0.0753], ["Te", 0.7047, 0.0541, 0.0045], ["Te", 0.7085, 0.0583, 0.1484], ["Y", 0.5973, 0.4393, 0.4086], ["Y", 0.408, 0.0509, 0.5866], ["O", 0.0266, 0.7746, 0.5052], ["O", 0.4797, 0.289, 0.7157], ["O", 0.2918, 0.5615, 0.5134], ["O", 0.497, 0.9596, 0.4643], ["O", 0.4428, 0.3693, 0.3461], ["Y", 0.6209, 0.951, 0.748], ["O", 0.2458, 0.705, 0.5813], ["O", 0.4921, 0.7342, 0.3786], ["Y", 0.0595, 0.3391, 0.3412], ["O", 0.3784, 0.5059, 0.7686], ["O", 0.8862, 0.958, 0.3361], ["O", 0.4859, 0.537, 0.442], ["O", 0.8973, 0.4792, 0.4896], ["Y", 0.7853, 0.0793, 0.3322], ["O", 0.779, 0.2225, 0.5007], ["O", 0.3826, 0.4259, 0.663], ["O", 0.074, 0.4533, 0.434], ["Y", 0.3681, 0.0629, 0.7156], ["Y", 0.6616, 0.8279, 0.594], ["O", 0.4259, 0.9177, 0.7364], ["O", 0.2697, 0.916, 0.6474], ["Y", 0.9567, 0.176, 0.7382], ["Y", 0.5565, 0.5602, 0.5278], ["O", 0.7876, 0.2699, 0.3347], ["O", 0.6008, 0.7527, 0.7587], ["O", 0.8187, 0.5276, 0.6881], ["O", 0.8011, 0.4919, 0.3863], ["O", 0.2382, 0.2406, 0.2481], ["O", 0.5838, 0.0201, 0.315], ["O", 0.0544, 0.0992, 0.5721], ["Y", 0.7474, 0.9614, 0.8646], ["O", 0.0283, 0.4964, 0.3188], ["Y", 0.8797, 0.3548, 0.8443], ["Y", 0.0438, 0.2312, 0.8664], ["O", 0.3399, 0.5598, 0.8927], ["O", 0.8408, 0.162, 0.8729], ["Y", 0.6828, 0.1007, 0.6321], ["Y", 0.2846, 0.4917, 0.599], ["O", 0.8058, 0.9892, 0.7849], ["Y", 0.2647, 0.4383, 0.4487], ["O", 0.1309, 0.327, 0.7009], ["O", 0.9945, 0.8504, 0.6093], ["O", 0.7578, 0.7357, 0.5526], ["O", 0.3744, 0.3897, 0.5544], ["O", 0.9657, 0.0083, 0.7085], ["O", 0.4982, 0.9305, 0.5817], ["O", 0.2583, 0.4939, 0.3642], ["Y", 0.2462, 0.936, 0.3108], ["Y", 0.1891, 0.507, 0.7461], ["O", 0.9657, 0.5996, 0.5889], ["Y", 0.9302, 0.5954, 0.7634], ["O", 0.1223, 0.9807, 0.3569], ["O", 0.4696, 0.5248, 0.2579], ["O", 0.3796, 0.2464, 0.453], ["Y", 0.1004, 0.0362, 0.6438], ["O", 0.0334, 0.7255, 0.389], ["Y", 0.0612, 0.0838, 0.2904], ["Y", 0.844, 0.3319, 0.424], ["O", 0.8664, 0.8156, 0.4345], ["Y", 0.2401, 0.1842, 0.5216], ["Y", 0.1693, 0.8846, 0.4427], ["Y", 0.1292, 0.7963, 0.5792], ["O", 0.2915, 0.798, 0.3344], ["Y", 0.4749, 0.8956, 0.3791], ["O", 0.5324, 0.1403, 0.6586], ["O", 0.3795, 0.1379, 0.2963], ["O", 0.967, 0.0082, 0.8727], ["O", 0.5357, 0.2215, 0.5437], ["O", 0.9997, 0.5592, 0.8393], ["Y", 0.5013, 0.6222, 0.6908], ["O", 0.713, 0.727, 0.6654], ["Y", 0.8399, 0.4652, 0.3058], ["Y", 0.9878, 0.0645, 0.4167], ["O", 0.6829, 0.5034, 0.4864], ["O", 0.7781, 0.3886, 0.7814], ["Y", 0.3779, 0.8087, 0.653], ["Y", 0.6926, 0.0169, 0.4895], ["O", 0.6765, 0.641, 0.3657], ["Y", 0.0984, 0.9982, 0.7856], ["O", 0.3176, 0.6173, 0.6791], ["Y", 0.9714, 0.4697, 0.6411], ["Y", 0.4605, 0.3294, 0.6211], ["Y", 0.6593, 0.7704, 0.4244], ["O", 0.2876, 0.6678, 0.8092], ["O", 0.1405, 0.2103, 0.3616], ["O", 0.9164, 0.2, 0.3966], ["O", 0.0663, 0.4075, 0.5794], ["O", 0.7815, 0.3143, 0.6239], ["O", 0.1327, 0.1919, 0.7982], ["Y", 0.7316, 0.3753, 0.5436], ["Y", 0.682, 0.329, 0.7058], ["O", 0.7624, 0.144, 0.7127], ["Y", 0.4706, 0.1259, 0.4647], ["Y", 0.8957, 0.7827, 0.3477], ["O", 0.5902, 0.7983, 0.5055], ["Y", 0.4547, 0.3319, 0.2635], ["O", 0.6454, 0.4744, 0.5939], ["O", 0.0776, 0.9102, 0.2586], ["O", 0.6384, 0.3522, 0.275], ["Y", 0.4715, 0.6668, 0.8256], ["O", 0.0152, 0.3343, 0.797], ["O", 0.0591, 0.5626, 0.7158], ["Y", 0.5816, 0.1899, 0.3277], ["O", 0.9452, 0.7887, 0.7702], ["O", 0.2681, 0.9839, 0.7969], ["Y", 0.9669, 0.2026, 0.5399], ["O", 0.7781, 0.0391, 0.5791], ["O", 0.6556, 0.7475, 0.8765], ["O", 0.295, 0.1459, 0.6049], ["O", 0.5907, 0.882, 0.6678], ["Y", 0.1656, 0.5866, 0.8806], ["O", 0.2384, 0.7944, 0.895], ["O", 0.5458, 0.895, 0.8344], ["Y", 0.0968, 0.5506, 0.5118], ["O", 0.1136, 0.0257, 0.4679], ["Y", 0.4565, 0.564, 0.344], ["Y", 0.9421, 0.9008, 0.5232], ["O", 0.1289, 0.2621, 0.4855], ["O", 0.4861, 0.6474, 0.5989], ["O", 0.2157, 0.1022, 0.7168], ["O", 0.612, 0.2561, 0.4111], ["Y", 0.3935, 0.78, 0.5144], ["O", 0.3541, 0.0219, 0.3924], ["O", 0.8754, 0.6557, 0.2768], ["O", 0.2866, 0.9693, 0.5191], ["Y", 0.8151, 0.6503, 0.6204], ["Y", 0.8776, 0.6308, 0.4542], ["O", 0.9644, 0.1876, 0.2816], ["Y", 0.2987, 0.3102, 0.7356], ["O", 0.6911, 0.9614, 0.4054], ["O", 0.0505, 0.3943, 0.9036], ["Y", 0.1578, 0.6292, 0.3769], ["O", 0.8791, 0.0281, 0.4887], ["Y", 0.3527, 0.8704, 0.8181], ["Y", 0.2972, 0.1783, 0.3767], ["O", 0.2267, 0.7272, 0.4592], ["Y", 0.8076, 0.831, 0.737], ["H", 0.219, 0.3065, 0.2413], ["H", 0.056, 0.883, 0.2225], ["H", 0.5041, 0.5912, 0.2319], ["H", 0.9505, 0.7098, 0.2569], ["H", 0.1835, 0.8266, 0.9037], ["H", 0.6917, 0.702, 0.8926], ["H", 0.9752, 0.9633, 0.9023], ["H", 0.3469, 0.5067, 0.9188]]}, "definitions": "The barrier for holes is the channel's valence edge less the insulator's, and that for electrons is the insulator's conduction edge less the channel's. By our own rule, the glass's valence edge passes over one filled level for every 20 anions, which in oxides usually puts it 0.2 to 0.7 eV under the highest, and with nitrogen can put it further. Its conduction edge passes over up to as many empty levels that are spread over fewer than ten atoms.", "run_times": ["r²SCAN and HSE06 on the channel in our DFT code, 2 runs (3 to 12 atoms): 17 to 235 s each on 16 vCPUs (AMD EPYC, Intel Xeon).", "melt, quench and vibrations of the glass with PET-MAD, 6 runs (100 atoms): 794 to 1,457 s each on 4 vCPUs (AMD EPYC, Intel Xeon).", "r²SCAN relaxation of the glass in our DFT code, 6 runs (100 atoms): 71 to 793 s each on 16 vCPUs (AMD EPYC, Intel Xeon).", "levels of the glass in our DFT code, once with HSE06 and twice with dielectric-dependent PBE0, 6 runs (100 atoms): 268 to 374 s each on 16 vCPUs (AMD EPYC, Intel Xeon).", "melt and quench of the film with PET-MAD, 16 runs (147 atoms): 976 to 3,776 s each on 4 vCPUs (AMD EPYC, Intel Xeon).", "relaxation of the sheet on the film with PET-MAD and D3, 16 runs (183 atoms): 474 to 769 s each on 4 vCPUs (AMD EPYC).", "r²SCAN+rVV10 relaxation of the stack in our DFT code, 15 runs (183 atoms): 103 to 216 s each on 16 vCPUs (AMD EPYC, Intel Xeon).", "r²SCAN+rVV10 relaxation of the stack in our DFT code, with no result as it stopped with an error, 2 runs: 3,392 to 3,500 s each on 16 vCPUs (AMD EPYC)."]}